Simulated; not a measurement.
{"formula": "BaAuGaGe2", "space_group": "I-4m2", "property": "Bader charges", "method": {"name": "r²SCAN, with Bader's analysis of the density", "program": "our DFT code", "known_error": "In our tests on over 100 crystals, our DFT code's and VASP's mean charges of an element differed by 0.01 e in the median, and by about 0.3 e at most, in perchlorates, where our DFT code's match a calculation with all the electrons."}, "notes": ["A Bader charge is not an oxidation state: in a salt it's usually smaller, and in an alloy it also counts how the atoms share the space.", "Our own script averages the atoms' charges, and gives any maximum of the density on a bond between two like atoms of a non-metal or metalloid to those atoms.", "Electrons between the atoms, as in an electride, count as an atom's unless the density has a maximum there.", "The values leave out spin–orbit coupling."], "values": {"mean_charges_e": {"Ba": 1.28, "Au": -0.77, "Ga": 0.12, "Ge": -0.31}, "mean_basin_volumes_Å3": {"Ba": 25.6, "Au": 25.3, "Ga": 19.1, "Ge": 21.9}}, "structure": {"cell": {"a": 4.659, "c": 10.49}, "sites": [["Ba", "2a", 0, 0, 0], ["Au", "2c", 0, 0.5, 0.25], ["Ga", "2d", 0, 0.5, 0.75], ["Ge", "4e", 0, 0, 0.3766]], "relaxed_in": "r²SCAN", "starting_structure": "a calculated one from the Alexandria database"}, "ground_state": {"method": "r²SCAN", "program": "our DFT code", "energy_above_hull_meV_per_atom": 55, "magnetic_order": "none"}, "run_times": {"this_property": ["Our DFT code, r²SCAN single point with Bader charges (5 atoms, 864 k-points): 26 s on 4 vCPUs (Intel Xeon)."]}}